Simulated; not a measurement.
{"formula": "ZnO", "space_group": "P6_3mc", "property": "point defect", "of": {"defect": "Si on O's site"}, "method": {"name": "HSE06 supercell at one k-point, with the atoms relaxed from where r²SCAN left them after a search in PBEsol, and corrected for its size, with r²SCAN's changes of energy in a larger supercell of 140 atoms", "program": "VASP 6.6.1, with our DFT code for the band gap and the permittivities, and pydefect 0.10.1 for the correction", "known_error": "This sort of defect wasn't checked systematically, but donors' levels deeper than 0.1 eV were 0.3 eV from measured ones on average, and anion vacancies' 0.5 eV; those tests had no larger supercell and no relaxation in the hybrid. This method failed a later check on impurities of many sorts, though it would have passed without the cases in Ge. It missed 11 of 52 measured levels, and we allowed at most a fifth. With each missed one put at a band edge, it was off by 17% of the gap on average, and a guess of mid-gap by 24%. That leaves out 54 more, which it hadn't settled or hadn't been run for. Of the 33 in hosts other than Ge it missed 2, and was off by 9%, against that guess's 24%."}, "notes": ["Charges from +4 to −2 were calculated, in a supercell of 72 atoms whose images lie 9.7 Å apart. There, at one mean-value k-point, away from Γ, VASP relaxed 38 defect structures with PBEsol, and then, with r²SCAN, the best at each charge that the defect held. A relaxation stops, often at its first step in the second functional, once it is predicted to gain under 4 meV more in the first or 8 meV in the second, and that gain is counted. One that runs out of steps may have up to 50 meV left. The size correction (after Kumagai and Oba) uses a static permittivity of 8.8 to 9.7 by axis.", "VASP then relaxed the perfect cell and eight of the defect's structures in HSE06, on the same lattice. The perfect cell's atoms hardly moved. The valence-band top is the perfect cell's highest level, moved by r²SCAN's step from its k-point to the true top, and the gap of 2.5 eV is HSE06's by our DFT code.", "The remaining notes are on the crystal's structure and ground state.", "The gap of an oxide of Zn, Cd, In or tetravalent Sn in r²SCAN is often half the real one."], "caution": "Some of these results are doubtful; see the notes after them.", "structure": {"cell": {"a": 3.235, "c": 5.212}, "sites": [["Zn", "2b", "1/3", "2/3", 0], ["O", "2b", "1/3", "2/3", 0.3795]], "relaxed_in": "r²SCAN", "starting_structure": "a measured one from the Crystallography Open Database"}, "values": {"host_band_gap_eV": 2.53, "stable_charges": [4, 2, 1, 0], "further_charges_may_be_stable": true, "transition_levels": [{"charges": "+4/+2", "above_valence_band_eV": 1.69, "below_conduction_band_eV": 0.84}, {"charges": "+2/+1", "above_valence_band_eV": 2.4, "below_conduction_band_eV": 0.13, "kind": "shallow donor"}, {"charges": "+1/0", "above_valence_band_eV": 2.49, "below_conduction_band_eV": 0.03, "kind": "shallow donor"}]}, "ground_state": {"method": "r²SCAN", "program": "our DFT code", "energy_above_hull_meV_per_atom": 0, "magnetic_order": "none"}, "notes_on_the_results": {"notes": ["With r²SCAN, VASP also relaxed the states that are stable or nearly so in a larger supercell, of 140 atoms whose images lie 12.4 Å apart, and corrected them likewise. That changed their energies by +0.42 eV at +4, +0.15 eV at +3 and −0.02 eV at +2. HSE06 wasn't run in that cell, and its energies at those charges are given the same changes. A still larger cell might move a level by up to as much again, either way.", "As the Fermi level rises through the gap, the defect's charge goes from +4 to +2, then +1, then 0. (+4/+2) lies 1.69 eV above the valence-band top and 0.84 eV below the conduction-band bottom. It takes more than one electron at once, but there the charge +3 lies 0.04 eV higher, so near that a negative U isn't shown. (+2/+1) is shallow: no deeper state of its electron was found, and a hydrogen-like model with a calculated band mass of 0.2 free-electron masses binds it by roughly 0.13 eV. (+1/0) is shallow: no deeper state of its electron was found, and a hydrogen-like model with a calculated band mass of 0.2 free-electron masses binds it by roughly 0.034 eV. No negative state was found to be stable in the gap (though the crossing (+2/−1) lies only 0.47 eV inside the conduction band).", "Counting from the valence-band top, the study from r²SCAN's energies, in the same gap, has (+4/+2) at 1.65 eV; (+2/+1) shallow, about 0.13 eV from the conduction-band bottom by a hydrogen-like model; (+1/0) shallow, about 0.034 eV from the conduction-band bottom by a hydrogen-like model.", "At a charge of +2, it has 3 O at 1.65 to 1.72 Å, where O had 4 Zn at 1.97 Å (of which 4 Zn are now 2.50 to 4.44 Å away), and lies 2.6 Å off the site, and 2 Zn atoms have moved 0.7 to 0.9 Å away from the defect's site. At a charge of +4, it has 3 O at 1.65 Å, where O had 4 Zn at 1.97 Å (of which 4 Zn are now 2.60 to 4.57 Å away), and lies 2.1 Å off the site, and one Zn atom has moved 1.8 Å away from the defect's site.", "The defect's own relaxation in HSE06 gained 0.02 eV at +4, 0.02 eV at +3, 0.03 eV at +2, 0.03 eV at +1, 0.02 eV at 0, 0.02 eV at −1 and 0.03 eV at −2.", "The following capture's numbers are only for information, and aren't settled, since one of its two states isn't counted as stable. At a charge of +2 the defect can capture a hole from the valence-band top, which frees 1.65 eV. The atoms then move, by 4.4 amu^½ Å in mass-weighted distance, and give 0.87 eV to phonons, so the emission peaks at 0.78 eV. Of that relaxation, 0.31 eV is the correction for the cell's size, mostly for the ions' polarisation beyond it. The motion and its forces are only those within the cell. By the forces that set off that motion, the phonons' mean energy is 52 meV, and so the Huang–Rhys factor is 17. That makes the band 0.50 eV wide at half its height in the cold, and 0.57 eV at 300 K. The two states' parabolas cross 0.18 eV up, which is the classical barrier to capture without light. Any error in HSE06's gap passes into these energies. This capture is at the level (+3/+2), 1.65 eV above the valence-band top and 0.88 eV below the conduction-band bottom. That isn't among the levels above, since the state at a charge of +3 misses being stable by 0.04 eV where it comes nearest. In that state, with one unpaired electron and 36% of the atoms' spin on one Si and one Zn, it has 3 O at 1.65 to 1.67 Å, where O had 4 Zn at 1.97 Å (of which 4 Zn are now 2.64 to 4.58 Å away), and lies 2.6 Å off the site, and 3 Zn atoms have moved 0.8 Å away from the defect's site.", "At a charge of +2 at least one starting structure didn't settle, or rearranged the whole cell, and is left out.", "These further numbers aren't settled. Another state at a charge of +1 isn't counted, since some of the charge is in a band. If it is counted, then by HSE06's own states, at +4, +3, +2, +1, 0, −1 and −2, (+2/+1) lies 0.32 eV inside the conduction band. The energy of so spread an electron depends on the cell. At its one k-point, the perfect crystal's lowest empty level lies 0.88 eV above the conduction-band bottom, and the electron gains up to 0.15 eV by exchange with itself.", "No charge more positive than +4 was calculated, though it may reach one, so a level may be missing. At a charge of +2 and +4 it has moved so far that it is really an interstitial beside a vacancy. Only the nearest neighbours are listed, so longer bonds may be left out.", "A shallow level's depth isn't the hybrid's own, since the model takes its mass and permittivity from the study in r²SCAN. HSE06 often makes so wide a gap too narrow, by a few tenths of an eV or, in the widest, by over 2 eV, so levels may lie further from one edge or both than is given, and one just inside the true gap may be missed.", "The functionals r²SCAN and HSE06 agree that this defect can turn positive (a donor level), and that it is stable at a charge of +4, +2, +1 and 0. A level counts here however deep it is, and needn't dope the crystal. Further charges may be stable in each. Of the levels that can be compared, (+4/+2) differs most: r²SCAN and HSE06 put it 65% and 67% of the way up their gaps, and differ by 2% of the gap. These results aren't independent: the hybrid starts from r²SCAN's structures and spins and tries no other charge, and r²SCAN takes HSE06's band edges. The defect wasn't calculated in DD-RSH-CAM."]}, "run_times": {"this_property": ["Our DFT code, r²SCAN single point (4 atoms, 245 k-points): 4 s on 4 vCPUs (Intel Xeon Platinum 8488C).", "Our DFT code, HSE06 single point with band energies (4 atoms, 405 k-points, bands at 1 k-point): 16 s on 16 vCPUs (AMD EPYC).", "Our DFT code, r²SCAN single point with band energies (4 atoms, 486 k-points, bands at 4 k-points): 6 s on 4 vCPUs (Intel Xeon Platinum 8488C).", "Our DFT code, r²SCAN DFPT Γ-point phonons, permittivity and Born charges with their ground state (4 atoms, 600 k-points, further k-points of its own for the field's response): 44 s on 4 vCPUs (Intel Xeon).", "pydefect, finite-size charge corrections, 47 runs: 2 to 4 s each on 4 vCPUs, summing to 1.7 min.", "Its runs, timed or not, include those on the perfect crystal, and the semilocal search for the defect's structures."]}}